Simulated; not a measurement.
{"formula": "TiMn3Pd12", "space_group": "P4/mmm", "property": "relaxed structure and formation energy", "method": {"name": "r²SCAN", "program": "dft", "known_error": "On magnetic metals in our tests, it missed measured formation enthalpies by 0.08 eV per atom and volumes by 2% on average. Its competing phases and elements may have used any of our builds. Put on one zero, their energies agreed within 0.13 meV per atom in nine of ten, but about one magnetic run in fifty ended in another state."}, "notes": ["A learned potential took the relaxation's first steps, and DFT finished it. No distortion of lower symmetry was looked for, except any that an order of spins or orbitals brings, so the crystal may be unstable against one.", "The hull is built from a list of measured and predicted phases of these elements, in the same method. Most of those were relaxed by a learned potential and then loosely by DFT, which in a few left the potential's cell as it was.", "In our tests the cohesive energies of 22 transition metals missed by 0.4 eV per atom on average, and a compound carries its elements' errors in proportion.", "The states at the Fermi level are averaged over about 0.1 eV.", "A label such as Mn1 counts that element's sites, in the structure's order.", "The formation energy is relative to ω-Ti (lower in r²SCAN than its usual form), antiferromagnetic δ-Mn (lower in r²SCAN than its usual form) and fcc Pd (ferromagnetic in r²SCAN, unlike the real metal; the moments lower that metal by about 10 meV per Pd atom).", "Our list of phases has no other structure of this formula, so none was compared.", "r²SCAN can give a metal moments that are too large, or that the real one lacks, and can choose the wrong order."], "caution": "Some of these results are doubtful; see the notes after them.", "values": {"formation_energy_eV_per_atom": -0.442, "energy_above_hull_meV_per_atom": 4, "cohesive_energy_eV_per_atom": 4.42, "band_gap_eV": 0.0, "states_at_fermi_level_per_eV_per_atom": 0.67, "unenhanced_sommerfeld_coefficient_mJ_per_K2_per_mol_of_atoms": 1.57, "density_g_per_cm3": 10.42, "volume_Å3_per_atom": 14.83, "magnetic_order": "antiferromagnetic", "kind_of_order_is_decided_in_this_method": false, "net_moment_μB_per_formula_unit": 0.0, "dimensions_of_bonding": 3, "is_polar": false, "nearest_neighbours_Å": {"Pd–Pd": 2.73, "Ti–Pd": 2.73, "Mn–Pd": 2.75}, "neighbours": {"Ti": "12 Pd (8 at 2.73 and 4 at 2.76 Å) [cuboctahedron]", "Mn1 and Mn2": "12 Pd at 2.75 to 2.80 Å [cuboctahedron]", "Pd1": "8 Pd at 2.73 Å and 4 Ti at 2.76 Å [cuboctahedron]", "Pd2, Pd3 and Pd5": "8 Pd at 2.76 to 2.77 Å and 4 Mn at 2.75 to 2.76 Å [cuboctahedron]", "Pd4": "2 Ti at 2.73 Å, 8 Pd (2 at 2.73, 4 at 2.76 and 2 at 2.77 Å) and 2 Mn at 2.80 Å [cuboctahedron]"}, "shortest_distances_of_other_pairs_Å": {"Mn–Mn": 3.88, "Ti–Ti": 3.9, "Ti–Mn": 3.91}, "lowest_mixture_of_other_formulas": [{"formula": "MnPd2", "space_group": "Pnma", "share_of_atoms": 0.375, "formation_energy_eV_per_atom": -0.454, "structure_is_from": "the Materials Project"}, {"formula": "TiPd5", "space_group": "Cmmm", "share_of_atoms": 0.375, "formation_energy_eV_per_atom": -0.491, "structure_is_by_analogy": true}, {"formula": "MnPd3", "space_group": "I4/mmm", "share_of_atoms": 0.25, "formation_energy_eV_per_atom": -0.364, "structure_is_from": "the Materials Project"}], "energy_above_that_mixture_meV_per_atom": 4}, "structure": {"cell": {"a": 3.902, "c": 15.59}, "sites": [["Ti", "1a", 0, 0, 0], ["Mn", "1b", 0, 0, 0.5], ["Mn", "2g", 0, 0, 0.2509], ["Pd", "1c", 0.5, 0.5, 0], ["Pd", "1d", 0.5, 0.5, 0.5], ["Pd", "2h", 0.5, 0.5, 0.2487], ["Pd", "4i", 0, 0.5, 0.1223], ["Pd", "4i", 0, 0.5, 0.375]], "relaxed_in": "r²SCAN", "before_relaxation": {"source": "a calculated one from the Alexandria database", "space_group": "P4/mmm", "cell": {"a": 3.928, "c": 15.657}, "sites": [["Ti", "1a", 0, 0, 0], ["Mn", "1b", 0, 0, 0.5], ["Mn", "2g", 0, 0, 0.2511], ["Pd", "1c", 0.5, 0.5, 0], ["Pd", "1d", 0.5, 0.5, 0.5], ["Pd", "2h", 0.5, 0.5, 0.2493], ["Pd", "4i", 0, 0.5, 0.1232], ["Pd", "4i", 0, 0.5, 0.3751]]}}, "notes_on_the_results": {"notes": ["The relaxed crystal is itself among the listed phases, one from Alexandria.", "The magnetic order is undecided, since the lowest states are too close to rank with confidence."]}, "run_times": {"relaxation_and_ground_state": ["The learned potential PET-OMat, first guess at the structure, which DFT may not use (16 atoms): 7 s on 4 vCPUs (AMD EPYC).", "r²SCAN single point, 5 runs (16 atoms, spin-polarised): from 11 s (32 k-points) to 32 s (196 k-points, light settings) on 4 vCPUs, summing to 1.9 min.", "r²SCAN single point, 16 runs (spin-polarised): from 8 s (16 atoms, 256 k-points, light settings) to 2.9 min (32 atoms, 576 k-points) on 16 vCPUs, summing to 12 min.", "r²SCAN relaxation, 2 runs (spin-polarised, 4 steps): 25 s (16 atoms, 196 k-points) and 3.3 min (32 atoms, 576 k-points) on 16 vCPUs (Intel Xeon).", "r²SCAN single point with band energies (32 atoms, 576 k-points, bands at 77 k-points, spin-polarised): 93 s on 16 vCPUs (AMD EPYC).", "Together these used 4.8 vCPU-hours."]}}